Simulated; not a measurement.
{"reaction": "ZrCl3(NEtMe) → ZrCl3 + NEtMe", "what": "Loss of NEtMe from trichloro(ethylmethylamido)zirconium as a radical, in the gas", "ligands": {"NEtMe": "ethylmethylamido"}, "about": "Each species is calculated as one uncharged molecule in vacuum, in its lowest form found, whatever its form in a real solid, liquid or vapour. Molecules are chosen to fill series, and some have never been made.", "series": ["Loss of NEtMe from MCl3(NEtMe) as a radical, in the gas", "Loss of X from ZrCl3X as a radical, in the gas", "Loss of NEtMe from Zr(NEtMe)Z3 as a radical, in the gas"], "method": {"program": "The DFT code, in Gaussian basis sets, with all electrons and scalar relativity (X2C).", "structures": "Shapes, conformers and spins were searched with the learned potential OrbMol-v2. The lowest few of each spin were then relaxed in PBE0-D3(BJ), which also gave the harmonic vibrations. That used x2c-TZVPPall on C and H, and the energies' basis on other atoms.", "energies": "Single points on those structures, each with a search for lower electronic states, in x2c-TZVPPall (quadruple zeta from K on) with added diffuse functions, and with no counterpoise correction. Open shells are unrestricted, and so is a singlet where that lowers it. Each species has the spin that is lowest in ωB97M-V, which is the main method. ωB97M(2) is a double hybrid. Its second-order term can fail badly for a partly filled d shell, above all in the first row.", "CCSD(T)": "On restricted Hartree–Fock orbitals, in x2c-TZVPPall, plus MP2's change on going to x2c-QZVPPall with added diffuse functions. Hf to Hg instead have cc-pwCVTZ-PP and cc-pwCVQZ-PP, with core potentials. The valence is correlated, with any shells just under it, and the rest is frozen. It isn't extrapolated to a complete basis.", "thermal_terms": "An ideal gas at 1 bar, of rigid rotors with PBE0-D3(BJ)'s unscaled harmonic vibrations. The entropy of modes under about 100 cm⁻¹ is damped by Grimme's formula. Only one conformer counts, so entropies and free energies of floppy molecules are rough. All the methods share these terms, and the spin–orbit shift.", "charges_and_bond_orders": "Intrinsic charges and spin populations come from the DFT code's own form of intrinsic atomic orbitals, and bond orders are Wiberg–Mayer indices in similar orbitals.", "spin_orbit_coupling": "Its shift is that of self-consistent two-component PBE0, in a triple-zeta basis with spin–orbit core potentials on heavy atoms. A light degenerate radical has its first-order lowering instead, and a free F, Cl or Br atom has its hydride's shift plus that lowering (an atom's from the DFT code's built-in PBE atom)."}, "check_against_measurements": "This reaction counts as unchecked, as the check had too few cases like it. On 30 measured transition metals' bond enthalpies (nearly all to F, Cl or methyl, and none of them to Zr or Hf), ωB97M-V is off by a mean of 18 kJ/mol (4.8%), and passes the marks that were set beforehand.", "check_of_the_search": "Of 139 random reactions that were searched again, with 2.5 times the effort and other random starts, 0 of 263 species and 2 of 32 saddles came out over 4 kJ/mol lower. The largest fall in a barrier was 41 kJ/mol (13%). The reaction enthalpies moved by a mean of 0.1 kJ/mol (0.04%). That leaves out 1 whose repeat hadn't ended.", "products_less_reactants": {"enthalpy_at_298_K_kJ_per_mol": {"ωB97M-V": 373.0, "PBE0-D3(BJ)": 367.1, "r²SCAN-D4": 359.7, "ωB97M(2)": 383.4, "CCSD(T)": 385.5}, "agreement": "The 5 values agree on its sign. They span 26 kJ/mol, or 7% of ωB97M-V's.", "its_parts_kJ_per_mol": {"ωB97M-V electronic energy": 384.6, "spin–orbit shift": -0.1, "PBE0-D3(BJ) zero-point energy": -12.4, "heating to 298 K": 1.0}, "PBE0-D3(BJ)_entropy_at_298_K_J_per_mol_K": 181, "ωB97M-V_Gibbs_energy_at_1_bar_kJ_per_mol": {"298 K": 319, "500 K": 281, "700 K": 245}, "D3(BJ)_dispersion's_part_of_PBE0's_value_kJ_per_mol": 20.2}, "the_broken_bond_in_PBE0-D3(BJ)": {"ligand": "NEtMe", "distances_Å": {"Zr–N": 1.969}, "bond_order": 1.14, "relaxed_force_constant_N_per_m": 363, "ligand's_intrinsic_charge_e": -0.15, "ligand's_Bader_charge_e": -0.43, "electronic_energy_to_part_the_unrelaxed_fragments_kJ_per_mol": 408, "their_relaxation_afterwards_kJ_per_mol": {"the rest": -19, "the ligand": -11}}, "ceilings_on_the_rate": {"method": "A rough ceiling, as no path was searched: the equilibrium constant, times the rate at which the two products would rejoin if every collision of hard spheres 5 Å across did so, and at most kT/h. A barrier to rejoining, a change of spin or the need to line up makes the real rate lower, perhaps by powers of ten. It's the forward rate alone, in the high-pressure limit, so a small molecule at a reactor's pressure can be far slower, and a surface far faster. The rates aren't checked against measurements, and an error of 10 kJ/mol changes one 8-fold at 300 °C. The methods share their entropies, whose error can be tenfold too, and isn't in the spread.", "200 °C": {"log10_of_the_rate_per_s": {"ωB97M-V": -21.9, "PBE0-D3(BJ)": -21.2, "r²SCAN-D4": -20.4, "ωB97M(2)": -23.0, "CCSD(T)": -23.2}, "spread_across_methods_in_powers_of_ten": 2.8, "in_ωB97M-V": {"set_by": "the products' parting", "ΔH_kJ_per_mol": 371, "log10_of_the_prefactor_of_exp(−ΔH/RT)_per_s": 19.1}}, "300 °C": {"log10_of_the_rate_per_s": {"ωB97M-V": -14.7, "PBE0-D3(BJ)": -14.2, "r²SCAN-D4": -13.5, "ωB97M(2)": -15.6, "CCSD(T)": -15.8}, "spread_across_methods_in_powers_of_ten": 2.3, "in_ωB97M-V": {"set_by": "the products' parting", "ΔH_kJ_per_mol": 370, "log10_of_the_prefactor_of_exp(−ΔH/RT)_per_s": 19.0}}, "400 °C": {"log10_of_the_rate_per_s": {"ωB97M-V": -9.7, "PBE0-D3(BJ)": -9.2, "r²SCAN-D4": -8.7, "ωB97M(2)": -10.5, "CCSD(T)": -10.6}, "spread_across_methods_in_powers_of_ten": 2.0, "in_ωB97M-V": {"set_by": "the products' parting", "ΔH_kJ_per_mol": 369, "log10_of_the_prefactor_of_exp(−ΔH/RT)_per_s": 18.9}}}, "species": [{"species": "ZrCl3(NEtMe)", "name": "trichloro(ethylmethylamido)zirconium", "formula": "C3H8Cl3NZr", "spin": "singlet", "starts_relaxed": {"by the learned potential": 24, "by DFT, until clearly higher": 3}, "in_PBE0-D3(BJ)": {"bonds_to_the_centre": [{"ligand": "Cl", "count": 2, "distances_Å": {"Zr–Cl": 2.356}, "bond_order": 0.94, "relaxed_force_constant_N_per_m": 218, "ligand's_intrinsic_charge_e": -0.39}, {"ligand": "Cl", "count": 1, "distances_Å": {"Zr–Cl": 2.342}, "bond_order": 1.01, "relaxed_force_constant_N_per_m": 228, "ligand's_intrinsic_charge_e": -0.36}, {"ligand": "NEtMe", "count": 1, "distances_Å": {"Zr–N": 1.969}, "bond_order": 1.14, "relaxed_force_constant_N_per_m": 363, "ligand's_intrinsic_charge_e": -0.15}], "angles_degrees": {"Cl–Zr–Cl": [110, 112, 113], "Cl–Zr–N": [107]}, "centre's_charge_e": {"intrinsic": 1.29, "Bader": 2.36}, "dipole_moment_D": 3.89, "highest_filled_level_eV": -7.41, "orbital_gap_eV": 5.48, "zero_point_energy_kJ_per_mol": 298.7, "entropy_at_298_K_J_per_mol_K": 475, "strongest_harmonic_infrared_bands_[cm⁻¹,km/mol]": [[399, 80], [411, 115], [426, 50], [1019, 57], [3012, 62]], "atoms_Å": "Zr 0.000 0.000 0.000; Cl 2.124 -0.114 1.012; Cl -0.608 2.249 -0.353; Cl -0.123 -1.292 -1.950; C -2.584 0.774 2.770; C -1.283 0.044 2.494; N -1.294 -0.757 1.277; C -2.162 -1.908 1.287; H -2.840 1.427 1.935; H -2.489 1.386 3.669; H -3.406 0.075 2.930; H -0.474 0.790 2.416; H -0.999 -0.593 3.342; H -1.925 -2.565 2.132; H -3.216 -1.621 1.365; H -2.038 -2.477 0.366"}}, {"species": "ZrCl3", "name": "zirconium trichloride", "formula": "Cl3Zr", "spin": "doublet", "⟨S²⟩_in_ωB97M-V": 0.751, "starts_relaxed": {"by the learned potential": 16, "by DFT, until clearly higher": 5}, "in_PBE0-D3(BJ)": {"bonds_to_the_centre": [{"ligand": "Cl", "count": 3, "distances_Å": {"Zr–Cl": 2.327}, "bond_order": 1.03, "relaxed_force_constant_N_per_m": 235, "ligand's_intrinsic_charge_e": -0.36}], "angles_degrees": {"Cl–Zr–Cl": [120]}, "centre's_charge_e": {"intrinsic": 1.07, "Bader": 1.92}, "centre's_intrinsic_spin_population": 1.05, "dipole_moment_D": 0.0, "highest_filled_level_eV": -6.25, "orbital_gap_eV": 3.61, "zero_point_energy_kJ_per_mol": 8.6, "entropy_at_298_K_J_per_mol_K": 342, "strongest_harmonic_infrared_bands_[cm⁻¹,km/mol]": [[423, 245]], "atoms_Å": "Zr 0.000 0.000 0.000; Cl 0.529 -2.262 0.126; Cl -2.108 0.664 -0.728; Cl 1.581 1.598 0.600"}}, {"species": "NEtMe", "name": "ethylmethylaminyl radical", "formula": "C3H8N", "smiles": "CC[N]C", "spin": "doublet", "⟨S²⟩_in_ωB97M-V": 0.754}], "run_times": ["search over shapes, conformers and spins, with the learned potential OrbMol-v2, 3 runs (4 to 16 atoms): 11 to 43 s each on 4 vCPUs (AMD EPYC, Intel Xeon).", "PBE0-D3(BJ) relaxations and vibrations, in the DFT code (16 atoms): 504 s on 8 vCPUs (AMD EPYC).", "single points in four functionals, with PBE0's charges and bond orders, in the DFT code (16 atoms): 134 s on 8 vCPUs (AMD EPYC).", "PBE0-D3(BJ) relaxations and vibrations, in the DFT code, 2 runs (4 to 12 atoms): 32 to 356 s each on 4 vCPUs (AMD EPYC).", "single points in four functionals, with PBE0's charges and bond orders, in the DFT code, 2 runs (4 to 12 atoms): 47 to 59 s each on 4 vCPUs (AMD EPYC).", "PBE0 single points without and with spin–orbit coupling, in the DFT code (16 atoms): 13 s on 8 vCPUs (AMD EPYC).", "CCSD(T) in a triple-zeta basis, and MP2 in a quadruple-zeta one, in the DFT code (16 atoms): 487 s on 16 vCPUs (AMD EPYC).", "PBE0 single points without and with spin–orbit coupling, in the DFT code, 2 runs (4 to 12 atoms): 27 to 33 s each on 4 vCPUs (AMD EPYC).", "CCSD(T) in a triple-zeta basis, and MP2 in a quadruple-zeta one, in the DFT code, 2 runs (4 to 12 atoms): 82 to 94 s each on 8 vCPUs (AMD EPYC).", "PBE0-D3(BJ) single points of the two unrelaxed fragments, in the DFT code (4 atoms): 21 s on 4 vCPUs (AMD EPYC)."]}